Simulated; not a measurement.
{"formula": "Y3WO7", "space_group": "Cmcm", "property": "electric field gradients and quadrupole couplings", "method": {"name": "r²SCAN+U (U = 3 eV on W)", "program": "dft", "known_error": "In our tests on 74 crystals, none a known magnet or with a U, 83 quadrupole couplings lay typically 10% from the measured ones, but small ones can be far off, and in four salts with nearly degenerate d orbitals Fe's Mössbauer splittings were mostly 1.6 to 3 times too large."}, "notes": ["The gradients are for atoms at rest. Vzz is the tensor's principal value of largest size. A coupling is the size of eQVzz/h, for the isotope's tabulated quadrupole moment Q (Stone, IAEA, INDC(NDS)-0833, 2021). A site's number counts its element's sites in the structure's order.", "Spin–orbit coupling is left out, which can move the gradients at and beside W. In our tests it moved some heavy elements' by next to nothing, and Bi's in Bi₂Se₃ by over half.", "We haven't compared a gradient at W with measurement, so the known error doesn't cover it.", "The gradients are those of the magnetic state, whose order, uneven filling of the orbitals or slight distortion can give a site a gradient or an asymmetry that the structure's symmetry forbids. Where it makes a site's atoms differ, the largest is given. An NQR line leaves out the hyperfine field of that order, which would split it.", "The remaining notes are on the crystal's structure and ground state.", "The gap in r²SCAN+U may be too narrow, but a U on Mo or W can also open a gap in a crystal that is really a metal.", "The magnetic orders were compared without spin–orbit coupling, which is strong on W, and can change which is lowest.", "r²SCAN+U can choose the wrong magnetic order, or give one to a crystal that really has none.", "A U can give moments to a compound with one d electron that really has none, as it does the metal SrVO₃, and VO₂, whose ions really pair."], "caution": "Some of these results are doubtful; see the notes after them.", "structure": {"cell": {"a": 7.408, "b": 10.46, "c": 7.417}, "sites": [["Y", "4a", 0, 0, 0], ["Y", "8g", 0.2332, 0.2659, 0.25], ["W", "4b", 0, 0.5, 0], ["O", "4c", 0, 0.136, 0.25], ["O", "4c", 0, 0.4264, 0.25], ["O", "4c", 0, 0.8688, 0.25], ["O", "16h", 0.198, 0.3773, 0.5286]], "relaxed_in": "r²SCAN+U (U = 3 eV on W)", "starting_structure": "a calculated one from the Alexandria database"}, "values": {"sites": {"Y1": {"Vzz_1e21_V_per_m2": 12.1, "asymmetry": 0.89}, "Y2": {"Vzz_1e21_V_per_m2": -8.82, "asymmetry": 0.69}, "W": {"Vzz_1e21_V_per_m2": -14.6, "asymmetry": 0.52}, "O1": {"Vzz_1e21_V_per_m2": -2.49, "asymmetry": 0.71, "Vzz_axis": "along a", "isotope": "17O", "quadrupole_coupling_size_MHz": 1.54, "highest_NQR_line_MHz": 0.428}, "O2": {"Vzz_1e21_V_per_m2": 3.28, "asymmetry": 0.09, "Vzz_axis": "along c", "isotope": "17O", "quadrupole_coupling_size_MHz": 2.03, "highest_NQR_line_MHz": 0.607}, "O3": {"Vzz_1e21_V_per_m2": 0.66, "asymmetry": 0.85, "Vzz_axis": "along c", "isotope": "17O", "quadrupole_coupling_size_MHz": 0.407, "highest_NQR_line_MHz": 0.11}, "O4": {"Vzz_1e21_V_per_m2": 1.85, "asymmetry": 0.63, "Vzz_axis": "at 28° to its shortest bond (to W)", "isotope": "17O", "quadrupole_coupling_size_MHz": 1.15, "highest_NQR_line_MHz": 0.322}}}, "ground_state": {"method": "r²SCAN+U", "program": "dft", "energy_above_hull_meV_per_atom": 15, "magnetic_order": "ferromagnetic", "kind_of_order_is_decided_in_this_method": false}, "notes_on_the_results": {"notes": ["By Löwdin's projections, O1's p orbital along the axis of Vzz holds 1.70 electrons, and the two across it 1.67 each on average; O2's p orbital along the axis of Vzz holds 1.61 electrons, and the two across it 1.70 each on average; O4's p orbital along the axis of Vzz holds 1.65 electrons, and the two across it 1.69 each on average. These counts move charge from anions to cations, so they compare only between sites with like neighbours, and to about 0.03 electron. So small an imbalance says little about the gradient.", "Where the asymmetry is near 1, Vzz's sign and axis say little.", "The remaining notes are on the crystal's structure and ground state.", "The crystal's relaxation began in space group C222_1 with 22 atoms in the primitive cell, and ended within 0.03 Å of the higher symmetry of space group Cmcm.", "The lowest calculated mixture of competing phases rests on the fitted energy of W, with which that metal's compounds are usually off by 0.1 eV for each of its atoms, and seldom by over 0.3. Alloys and other metal-rich compounds of W are left out in r²SCAN+U, and one of them might lower the mixture.", "The magnetic order is undecided, since the lowest states are too close to rank with confidence.", "The gap depends on the order: in r²SCAN+U and on the same k-points, another state, with opposed spins and no net moment, has a gap that is 0.16 eV wider.", "The electrons with a U may settle in several states, and this is the lowest that a search found in this cell."]}, "run_times": {"this_property": ["r²SCAN+U single point with electric field gradients (22 atoms, 180 k-points, spin-polarised): 65 s on 16 vCPUs (Intel Xeon).", "r²SCAN+U single point (22 atoms, 180 k-points, spin-polarised): 36 s on 16 vCPUs (AMD EPYC).", "Together these used 27 vCPU-minutes."]}}